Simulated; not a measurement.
{"formula": "MgPd2Sb", "space_group": "Fm-3m", "property": "Bader charges", "method": {"name": "r²SCAN, with Bader's analysis of the density", "program": "our DFT code", "known_error": "In our tests on over 100 crystals, our DFT code's and VASP's mean charges of an element differed by 0.01 e in the median, and by about 0.3 e at most, in perchlorates, where our DFT code's match a calculation with all the electrons."}, "notes": ["A Bader charge is not an oxidation state: in a salt it's usually smaller, and in an alloy it also counts how the atoms share the space.", "Our own script averages the atoms' charges, and gives any maximum of the density on a bond between two like atoms of a non-metal or metalloid to those atoms.", "Electrons between the atoms, as in an electride, count as an atom's unless the density has a maximum there.", "The values leave out spin–orbit coupling."], "structure": {"cell": {"a": 6.49}, "sites": [["Mg", "4a", 0, 0, 0], ["Pd", "8c", 0.25, 0.25, 0.25], ["Sb", "4b", 0.5, 0.5, 0.5]], "relaxed_in": "r²SCAN", "starting_structure": "a calculated one from the Materials Cloud three-dimensional crystals database, as copied in the data set Massive Atomic Diversity"}, "values": {"mean_charges_e": {"Mg": 1.62, "Pd": -0.82, "Sb": 0.03}, "mean_basin_volumes_Å3": {"Mg": 5.7, "Pd": 20.7, "Sb": 21.3}}, "ground_state": {"method": "r²SCAN", "program": "our DFT code", "energy_above_hull_meV_per_atom": 31, "magnetic_order": "none"}, "run_times": {"this_property": ["Our DFT code, r²SCAN single point with Bader charges (4 atoms, 15×15×15 k-mesh): 4 s on 4 vCPUs (AMD EPYC)."]}}